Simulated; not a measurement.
{"material": "amorphous AlYO₃ on monolayer MoS₂", "family": "amorphous insulators on monolayer channels", "design": {"channel": "MoS2", "host": "Y", "guest": "Al", "share": 0.5, "nitrogen": 0}, "what": "one periodic stack of amorphous AlYO₃ and monolayer MoS₂, with two interfaces", "formula": "Al24Mo12Y24H8O76S24", "method": "A stack is periodic, with one perfect trigonal prismatic sheet of 12 formula units between the two faces of a film of the insulator. The film was melted and quenched alone by the learned potential PET-MAD, with every mass set to 25 u, and four hydrogens on each face, which extra anions balance (two H₂O in an oxide). Restraints kept it within 21 Å, the anions apart, and each hydrogen on an anion near its face. That potential, with D3's dispersion, laid the sheet on the film and set the stack's height. Then r²SCAN+rVV10 relaxed its atoms for up to about eight steps at Γ, and r²SCAN at one other k-point lined up the sheet and the film's middle by the potentials at their atoms. The insulator's edges are medians over 6 cells of the glass alone, which PET-MAD quenched and r²SCAN relaxed. They are from PBE0 with 1/ε∞ of exact exchange, in one snapshot of PET-MAD's zero-point and 300 K vibrations. The sheet is cut from the 2H crystal, as r²SCAN+rVV10 relaxes that. Its edges are the free sheet's in HSE06, each moved as spin–orbit coupling moves r²SCAN's. The code is our DFT code, but for the crystal, the spin–orbit shifts and the glass's ε∞, which are VASP's.", "check_against_measurements": {"summary": "This method failed its check, against 20 barriers for holes by photoemission on MoS₂ and WS₂ of one or more layers. A change of insulator was 1.31 eV off (root mean square), where 0.5 was allowed and predicting no change gives 1.28. The values were 1.0 eV off, and the worst, one each of TiO₂ and ZnO, 2.5 eV. Three changes of channel on silica were 0.95 eV off, against 0.57. Six conduction edges by internal photoemission were from 0.4 eV too low to 1.4 eV too high. These figures are from before hydrogen was tethered to the anions in the melt. The channel's gap, which the barrier for electrons subtracts, is unchecked, as are the density, the permittivity and the bonds.", "properties": {}}, "caveats": ["The barriers rest on the dipoles of the film's faces, which the potential and the assumed amount of hydrogen set, and the standard errors leave that out. The potential feels no long-range field, and nothing keeps a film unpolarised. So a stack's barriers are for the film's middle, between faces whose own can differ by 2 eV. An insulator that is grown on a sheet may meet it quite differently, and its screening of the sheet's gap isn't included.", "A stack has a gap if r²SCAN gives it over 0.3 eV at its one k-point. The others are averaged in, and the mean is unsound if they are the majority.", "By our own rule, a cell is partly crystallised if its cations' strongest Bragg peak is over half a perfect crystal's. Glassy ones have 0.15 to 0.4 of it, and some lie between.", "The hybrid's gaps of these glasses can miss those of real films by about 2 eV either way. Silica's is 9.9 eV against a measured 8.9 (Afanas'ev and Stesmans, 2000).", "The quick quench leaves defects in some films, such as molecules of water, or silicon with under four anions."], "against_photoemission": "This very pair wasn't compared. In the check's Al₂O₃ on monolayer MoS₂, the insulator's conduction edge over the channel's valence edge is 0.31 eV above one group's measured value, and the barrier for holes is 0.61 eV below one group's measured value. In the check's Al₂O₃ on multilayer MoS₂, the barrier for holes is within 0.1 eV of the median of 2 series of measurements (whose values span 0.0 eV). In the check's Al₀.₅₇Hf₀.₄₃O₁.₇₂ on multilayer MoS₂, the barrier for holes is 0.18 eV below one group's measured value. In the check's Al₀.₇₁Hf₀.₂₉O₁.₆₅ on multilayer MoS₂, the barrier for holes is 0.25 eV below one group's measured value. This design may miss by another amount.", "this_stack": {"electron_barrier_ev": 3.441, "hole_barrier_ev": 0.889, "r2scan_gap_at_one_k_point_ev": 1.448}, "mean_of_all_stacks": {"electron_barrier_ev": 3.082, "hole_barrier_ev": 1.247, "percent_with_a_gap": 100.0}, "partly_crystallised": false, "strongest_bragg_peak_of_the_cations": 0.191, "closest_pair_across_without_hydrogen": {"atoms": "S–O", "angstrom": 2.99}, "hydrogens_on_no_anion": 0, "oxygens_with_two_or_more_hydrogens": 0, "quench_ps": 13.8, "structure_from_learned_potential": {"lattice_angstrom": [[11.0, 0.0, 0.0], [-5.5, 9.526, 0.0], [0.0, 0.0, 25.064]], "sites_fractional": [["Mo", 0.1569, 0.6713, 0.0675], ["S", 0.8258, 0.3388, 0.0053], ["S", 0.8223, 0.3399, 0.129], ["Mo", 0.322, 0.0039, 0.0673], ["S", 0.9911, 0.6725, 0.0052], ["S", 0.9893, 0.6712, 0.129], ["Mo", 0.1543, 0.1708, 0.0686], ["S", 0.8227, 0.8394, 0.0057], ["S", 0.8227, 0.8387, 0.1298], ["Mo", 0.3227, 0.5069, 0.0689], ["S", 0.99, 0.1722, 0.006], ["S", 0.9887, 0.1718, 0.1304], ["Mo", 0.49, 0.8384, 0.0675], ["S", 0.1571, 0.5048, 0.0061], ["S", 0.1559, 0.5061, 0.1304], ["Mo", 0.4897, 0.3392, 0.0673], ["S", 0.1559, 0.006, 0.0056], ["S", 0.1569, 0.005, 0.1296], ["Mo", 0.6558, 0.6723, 0.0674], ["S", 0.3199, 0.3389, 0.0086], ["S", 0.3234, 0.3388, 0.1303], ["Mo", 0.8233, 0.006, 0.0678], ["S", 0.4888, 0.6715, 0.006], ["S", 0.4911, 0.6736, 0.13], ["Mo", 0.6572, 0.1718, 0.0669], ["S", 0.3233, 0.8377, 0.0054], ["S", 0.3232, 0.8385, 0.1294], ["Mo", 0.8232, 0.5053, 0.0665], ["S", 0.4879, 0.1712, 0.0057], ["S", 0.4904, 0.1728, 0.1285], ["Mo", 0.9898, 0.8387, 0.0674], ["S", 0.6554, 0.5059, 0.0043], ["S", 0.6567, 0.5056, 0.129], ["Mo", 0.9908, 0.3387, 0.0682], ["S", 0.657, 0.0047, 0.0053], ["S", 0.6562, 0.006, 0.1294], ["O", 0.8725, 0.0446, 0.7531], ["O", 0.0622, 0.943, 0.3598], ["O", 0.6641, 0.2783, 0.8965], ["O", 0.841, 0.1241, 0.4237], ["O", 0.7737, 0.8835, 0.4823], ["Y", 0.07, 0.8351, 0.5212], ["Y", 0.6526, 0.2622, 0.2775], ["Y", 0.3028, 0.4673, 0.4435], ["Al", 0.9924, 0.7684, 0.3778], ["Al", 0.4706, 0.9588, 0.7968], ["Y", 0.3298, 0.7796, 0.4353], ["O", 0.5133, 0.95, 0.6012], ["Y", 0.1027, 0.1089, 0.6187], ["Al", 0.316, 0.0321, 0.6727], ["O", 0.7195, 0.6846, 0.737], ["O", 0.7532, 0.4318, 0.8098], ["Y", 0.491, 0.5332, 0.7539], ["O", 0.6499, 0.866, 0.6991], ["O", 0.4429, 0.8921, 0.3032], ["O", 0.7661, 0.1338, 0.6527], ["O", 0.3197, 0.1014, 0.6077], ["Y", 0.894, 0.8981, 0.2959], ["O", 0.1439, 0.3011, 0.3797], ["Al", 0.8062, 0.0246, 0.6882], ["Al", 0.2846, 0.3013, 0.8275], ["Y", 0.8191, 0.5498, 0.7345], ["Y", 0.4701, 0.0762, 0.5497], ["Y", 0.91, 0.2061, 0.3344], ["Al", 0.0302, 0.2003, 0.7618], ["O", 0.2832, 0.9119, 0.8], ["O", 0.7412, 0.9625, 0.3172], ["O", 0.1066, 0.7453, 0.5963], ["O", 0.5851, 0.4113, 0.308], ["Y", 0.1212, 0.9597, 0.7702], ["O", 0.5682, 0.5441, 0.4929], ["O", 0.3511, 0.4582, 0.3001], ["Al", 0.6946, 0.9689, 0.4512], ["O", 0.6389, 0.7626, 0.5708], ["O", 0.124, 0.3579, 0.4957], ["Al", 0.5974, 0.967, 0.3435], ["O", 0.8725, 0.4058, 0.5046], ["O", 0.5514, 0.1426, 0.7836], ["Y", 0.4392, 0.7973, 0.6692], ["O", 0.0981, 0.7137, 0.3441], ["O", 0.3091, 0.1796, 0.3302], ["O", 0.8702, 0.965, 0.6354], ["O", 0.5111, 0.1512, 0.6825], ["O", 0.0721, 0.8868, 0.2536], ["Al", 0.4839, 0.2348, 0.7483], ["O", 0.4449, 0.3246, 0.8029], ["O", 0.0495, 0.7313, 0.7388], ["O", 0.2846, 0.3495, 0.6044], ["Y", 0.7219, 0.9954, 0.5746], ["Y", 0.7505, 0.232, 0.8245], ["O", 0.1518, 0.6275, 0.82], ["Al", 0.7139, 0.7159, 0.5147], ["O", 0.2969, 0.9529, 0.4927], ["O", 0.0866, 0.2418, 0.6948], ["Al", 0.7333, 0.5164, 0.3471], ["O", 0.4979, 0.2306, 0.4667], ["O", 0.305, 0.6472, 0.6026], ["O", 0.9841, 0.7129, 0.4427], ["Al", 0.5568, 0.413, 0.4483], ["O", 0.1752, 0.5724, 0.7251], ["O", 0.0404, 0.462, 0.5911], ["O", 0.6382, 0.0577, 0.4969], ["Al", 0.0725, 0.778, 0.6654], ["O", 0.4432, 0.4111, 0.3999], ["O", 0.6325, 0.2741, 0.5903], ["Y", 0.0176, 0.1279, 0.478], ["O", 0.1306, 0.1572, 0.8056], ["O", 0.2744, 0.4402, 0.7965], ["Y", 0.2663, 0.9582, 0.3103], ["O", 0.2688, 0.5902, 0.3853], ["Y", 0.4359, 0.57, 0.5653], ["O", 0.6281, 0.983, 0.8287], ["Al", 0.1507, 0.14, 0.3622], ["O", 0.824, 0.7001, 0.3473], ["O", 0.8864, 0.6719, 0.6541], ["O", 0.9213, 0.8661, 0.8237], ["O", 0.3462, 0.9761, 0.3914], ["O", 0.0628, 0.0196, 0.5396], ["O", 0.7095, 0.4488, 0.4139], ["O", 0.9552, 0.4475, 0.4034], ["O", 0.1982, 0.1269, 0.4344], ["O", 0.9853, 0.3201, 0.7928], ["O", 0.8366, 0.4632, 0.3116], ["O", 0.5636, 0.4021, 0.7144], ["Al", 0.0057, 0.5294, 0.3384], ["O", 0.8195, 0.2221, 0.2524], ["Al", 0.223, 0.75, 0.7568], ["Al", 0.9877, 0.3491, 0.5356], ["O", 0.4371, 0.5823, 0.6739], ["O", 0.3559, 0.3338, 0.8921], ["Y", 0.7213, 0.7284, 0.6511], ["O", 0.0676, 0.4345, 0.304], ["O", 0.5967, 0.6234, 0.8329], ["O", 0.0276, 0.1148, 0.3081], ["O", 0.109, 0.9531, 0.6748], ["Y", 0.1884, 0.449, 0.6576], ["O", 0.4342, 0.1059, 0.2493], ["O", 0.6169, 0.5227, 0.6032], ["Y", 0.4681, 0.3283, 0.6354], ["O", 0.5552, 0.8869, 0.4067], ["Y", 0.6043, 0.4433, 0.8647], ["Al", 0.1637, 0.6361, 0.5686], ["Al", 0.9761, 0.5515, 0.4598], ["O", 0.2702, 0.8528, 0.6852], ["O", 0.9183, 0.1729, 0.5496], ["Y", 0.8125, 0.5053, 0.591], ["Y", 0.714, 0.8427, 0.7959], ["O", 0.6645, 0.1559, 0.3506], ["O", 0.131, 0.6461, 0.5], ["Al", 0.1427, 0.4825, 0.7867], ["Al", 0.3319, 0.0811, 0.4408], ["Al", 0.4176, 0.3646, 0.3305], ["O", 0.4133, 0.8021, 0.7591], ["Y", 0.7267, 0.2551, 0.4369], ["O", 0.3074, 0.1363, 0.7264], ["O", 0.3863, 0.6563, 0.4916], ["Al", 0.6808, 0.2288, 0.6536], ["O", 0.8002, 0.3995, 0.6736], ["Al", 0.2183, 0.4572, 0.3348], ["O", 0.846, 0.6844, 0.5363], ["H", 0.4497, 0.847, 0.2715], ["H", 0.9001, 0.2937, 0.2338], ["H", 0.3893, 0.1482, 0.2296], ["H", 0.0717, 0.8471, 0.2194], ["H", 0.3139, 0.3385, 0.9251], ["H", 0.1803, 0.6645, 0.8551], ["H", 0.6194, 0.2125, 0.9251], ["H", 0.9351, 0.86, 0.8612]]}, "structure_after_r2scan": {"lattice_angstrom": [[11.0, 0.0, 0.0], [-5.5, 9.526, 0.0], [0.0, 0.0, 25.064]], "sites_fractional": [["Mo", 0.1176, 0.7363, 0.0777], ["S", 0.7842, 0.4029, 0.0158], ["S", 0.7834, 0.4031, 0.1403], ["Mo", 0.2836, 0.0692, 0.0777], ["S", 0.9509, 0.7366, 0.0154], ["S", 0.9495, 0.7353, 0.1395], ["Mo", 0.1176, 0.2361, 0.0769], ["S", 0.7844, 0.9036, 0.0157], ["S", 0.7845, 0.9029, 0.1405], ["Mo", 0.2839, 0.5698, 0.0776], ["S", 0.9499, 0.2362, 0.0153], ["S", 0.9526, 0.2362, 0.1396], ["Mo", 0.4504, 0.9029, 0.078], ["S", 0.1169, 0.5694, 0.0155], ["S", 0.1176, 0.5696, 0.1403], ["Mo", 0.4507, 0.4038, 0.0768], ["S", 0.1173, 0.0688, 0.015], ["S", 0.1177, 0.0705, 0.1401], ["Mo", 0.6174, 0.7365, 0.0777], ["S", 0.2836, 0.4037, 0.0149], ["S", 0.2841, 0.4026, 0.1396], ["Mo", 0.7843, 0.07, 0.078], ["S", 0.4507, 0.7368, 0.0155], ["S", 0.4505, 0.7357, 0.1402], ["Mo", 0.6171, 0.2358, 0.0779], ["S", 0.2842, 0.9027, 0.0155], ["S", 0.284, 0.9031, 0.1404], ["Mo", 0.7834, 0.5694, 0.0774], ["S", 0.4509, 0.2356, 0.0151], ["S", 0.45, 0.2383, 0.139], ["Mo", 0.9511, 0.9034, 0.0778], ["S", 0.618, 0.5706, 0.0146], ["S", 0.6166, 0.5692, 0.1397], ["Mo", 0.9508, 0.4027, 0.078], ["S", 0.6169, 0.069, 0.0157], ["S", 0.6176, 0.0694, 0.1405], ["O", 0.881, 0.0242, 0.7504], ["O", 0.0808, 0.933, 0.3578], ["O", 0.6774, 0.2618, 0.8975], ["O", 0.8549, 0.1088, 0.4208], ["O", 0.7846, 0.8666, 0.4798], ["Y", 0.0804, 0.8151, 0.5186], ["Y", 0.6699, 0.2503, 0.2763], ["Y", 0.3141, 0.4534, 0.4396], ["Al", 0.0103, 0.7576, 0.3743], ["Al", 0.4781, 0.9381, 0.7947], ["Y", 0.3472, 0.7685, 0.4331], ["O", 0.5227, 0.9305, 0.5979], ["Y", 0.1122, 0.0888, 0.6157], ["Al", 0.3228, 0.0105, 0.6702], ["O", 0.7218, 0.6603, 0.7339], ["O", 0.7591, 0.41, 0.8079], ["Y", 0.4961, 0.5114, 0.7517], ["O", 0.6591, 0.8467, 0.6962], ["O", 0.4593, 0.8809, 0.2985], ["O", 0.7744, 0.1137, 0.6496], ["O", 0.3289, 0.0817, 0.6053], ["Y", 0.9097, 0.8885, 0.2941], ["O", 0.1626, 0.294, 0.3741], ["Al", 0.8155, 0.0053, 0.6853], ["Al", 0.2892, 0.2806, 0.8277], ["Y", 0.8227, 0.5267, 0.7315], ["Y", 0.4794, 0.0577, 0.5469], ["Y", 0.9276, 0.196, 0.3329], ["Al", 0.0379, 0.18, 0.7597], ["O", 0.2915, 0.8905, 0.7973], ["O", 0.7586, 0.9545, 0.3125], ["O", 0.115, 0.7252, 0.5941], ["O", 0.6018, 0.4002, 0.304], ["Y", 0.1294, 0.9395, 0.7679], ["O", 0.5782, 0.5265, 0.4894], ["O", 0.3691, 0.4502, 0.2943], ["Al", 0.7076, 0.9528, 0.4476], ["O", 0.6482, 0.7425, 0.5678], ["O", 0.1353, 0.3414, 0.4921], ["Al", 0.6129, 0.9536, 0.3395], ["O", 0.8837, 0.3876, 0.5], ["O", 0.5574, 0.123, 0.7832], ["Y", 0.4482, 0.7776, 0.6664], ["O", 0.114, 0.704, 0.3383], ["O", 0.3245, 0.1709, 0.3245], ["O", 0.8795, 0.9458, 0.6325], ["O", 0.5182, 0.129, 0.6809], ["O", 0.0872, 0.8777, 0.2486], ["Al", 0.4883, 0.2117, 0.7468], ["O", 0.4476, 0.3001, 0.8026], ["O", 0.056, 0.7093, 0.7367], ["O", 0.2925, 0.3291, 0.6018], ["Y", 0.7318, 0.9758, 0.5712], ["Y", 0.7577, 0.2104, 0.8233], ["O", 0.1605, 0.6081, 0.8183], ["Al", 0.7242, 0.6978, 0.5116], ["O", 0.3072, 0.9379, 0.4889], ["O", 0.0967, 0.223, 0.6932], ["Al", 0.7492, 0.5058, 0.3438], ["O", 0.5112, 0.2168, 0.4625], ["O", 0.3133, 0.626, 0.5999], ["O", 0.001, 0.6979, 0.4385], ["Al", 0.5694, 0.3987, 0.4438], ["O", 0.1831, 0.551, 0.723], ["O", 0.0475, 0.4419, 0.588], ["O", 0.6464, 0.0387, 0.4927], ["Al", 0.0793, 0.7563, 0.6632], ["O", 0.4585, 0.4014, 0.3951], ["O", 0.6406, 0.2537, 0.5877], ["Y", 0.0302, 0.1101, 0.4756], ["O", 0.1371, 0.1365, 0.8041], ["O", 0.282, 0.4216, 0.7972], ["Y", 0.283, 0.9479, 0.3071], ["O", 0.2859, 0.5813, 0.3807], ["Y", 0.4446, 0.5496, 0.5621], ["O", 0.6371, 0.9649, 0.8262], ["Al", 0.1686, 0.1307, 0.3588], ["O", 0.8414, 0.6898, 0.3441], ["O", 0.8935, 0.6504, 0.6518], ["O", 0.9273, 0.8433, 0.819], ["O", 0.3619, 0.9658, 0.3877], ["O", 0.0736, 0.0003, 0.5364], ["O", 0.7232, 0.4342, 0.4099], ["O", 0.9714, 0.4336, 0.3987], ["O", 0.2158, 0.1201, 0.4307], ["O", 0.9921, 0.2995, 0.791], ["O", 0.8536, 0.4546, 0.3078], ["O", 0.568, 0.3791, 0.7136], ["Al", 0.0229, 0.5191, 0.3346], ["O", 0.8439, 0.2232, 0.2501], ["Al", 0.2312, 0.7292, 0.754], ["Al", 0.9978, 0.331, 0.5319], ["O", 0.4439, 0.5612, 0.6716], ["O", 0.3578, 0.3137, 0.8936], ["Y", 0.7294, 0.7084, 0.6481], ["O", 0.0859, 0.4265, 0.299], ["O", 0.6087, 0.6016, 0.8309], ["O", 0.0437, 0.1031, 0.3057], ["O", 0.1168, 0.9317, 0.6716], ["Y", 0.1963, 0.4282, 0.6546], ["O", 0.4517, 0.1006, 0.2455], ["O", 0.6249, 0.5022, 0.6009], ["Y", 0.476, 0.3083, 0.6335], ["O", 0.5706, 0.8711, 0.4021], ["Y", 0.6093, 0.4187, 0.8618], ["Al", 0.172, 0.6161, 0.5662], ["Al", 0.9901, 0.5348, 0.4558], ["O", 0.2778, 0.8311, 0.6832], ["O", 0.928, 0.1546, 0.5458], ["Y", 0.8199, 0.4847, 0.5882], ["Y", 0.7203, 0.8226, 0.7917], ["O", 0.6793, 0.1417, 0.3479], ["O", 0.1416, 0.6281, 0.4977], ["Al", 0.15, 0.4623, 0.7848], ["Al", 0.3446, 0.0677, 0.4377], ["Al", 0.434, 0.356, 0.3259], ["O", 0.4229, 0.7816, 0.757], ["Y", 0.7358, 0.2372, 0.4341], ["O", 0.3132, 0.1144, 0.724], ["O", 0.3983, 0.6413, 0.4882], ["Al", 0.687, 0.2065, 0.651], ["O", 0.8047, 0.3775, 0.6713], ["Al", 0.2371, 0.4495, 0.3299], ["O", 0.8558, 0.6648, 0.5329], ["H", 0.45, 0.8076, 0.2749], ["H", 0.9312, 0.3065, 0.2407], ["H", 0.4074, 0.1546, 0.2363], ["H", 0.0633, 0.79, 0.2318], ["H", 0.3185, 0.3365, 0.9236], ["H", 0.2013, 0.6498, 0.8519], ["H", 0.6368, 0.1965, 0.9267], ["H", 0.9039, 0.7555, 0.8358]]}, "definitions": "The barrier for holes is the channel's valence edge less the insulator's, and that for electrons is the insulator's conduction edge less the channel's. By our own rule, the glass's valence edge passes over one filled level for every 20 anions, which in oxides usually puts it 0.2 to 0.7 eV under the highest, and with nitrogen can put it further. Its conduction edge passes over up to as many empty levels that are spread over fewer than ten atoms.", "run_times": ["r²SCAN and HSE06 on the channel in our DFT code, 2 runs (3 to 12 atoms): 8 to 30 s each on 16 vCPUs (AMD EPYC, Intel Xeon).", "melt, quench and vibrations of the glass with PET-MAD, 6 runs (110 atoms): 1,494 to 2,301 s each on 4 vCPUs (AMD EPYC).", "r²SCAN relaxation of the glass in our DFT code, 6 runs (110 atoms): 90 to 662 s each on 16 vCPUs (AMD EPYC, Intel Xeon).", "levels of the glass in our DFT code, once with HSE06 and twice with dielectric-dependent PBE0, 6 runs (110 atoms): 173 to 328 s each on 16 vCPUs (AMD EPYC, Intel Xeon).", "melt and quench of the film with PET-MAD, 16 runs (132 atoms): 1,125 to 2,177 s each on 4 vCPUs (AMD EPYC, Intel Xeon).", "relaxation of the sheet on the film with PET-MAD and D3, 16 runs (168 atoms): 234 to 1,370 s each on 4 vCPUs (AMD EPYC, Intel Xeon).", "r²SCAN+rVV10 relaxation of the stack in our DFT code, 16 runs (168 atoms): 54 to 119 s each on 16 vCPUs (AMD EPYC)."]}